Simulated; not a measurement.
{"formula": "Ag2InAlSe4", "space_group": "I-4", "property": "lattice thermal conductivity", "of": {"temperature_K": 300}, "method": {"name": "the phonons' Boltzmann equation with three-phonon, four-phonon and isotope scattering, and wave-like tunnelling between branches, on forces from r²SCAN+rVV10", "program": "The DFT code, phono3py 4.13 and FourPhonon 1.3, with our own scripts for the force constants", "known_error": "In our test of r²SCAN near 300 K on 7 crystals with such strongly damped phonons, it was typically a factor of 1.4 from the measured value, and mostly too low."}, "notes": ["In and Al are ordered here on sites with like surroundings, over which a real sample may mix them at random. The conductivity is the ordered model's. Scattering by disorder is left out, so the disordered alloy's may be several times lower, above all where it mixes unlike masses.", "The conductivity is a mean over directions, for the perfect lattice as it is at 0 K, whether or not that survives to this temperature.", "The force constants were fitted to the forces in 178 randomly displaced supercells, with Born charges found by perturbation theory with r²SCAN.", "The strongest bonds set the cubic forces' share, which says little of a loosely held atom.", "The carriers' medians are weighted by the heat that each mode carries, and that of the free path needn't be the product of the other two. These medians follow whichever modes still carry the heat, so more scattering can raise them.", "Branches are counted from the lowest at each wavevector.", "The phonons' mesh has 1,210 wavevectors, and a listed mode's share of the heat is that of all its equivalent wavevectors together. The modes nearest Γ also stand for the longer waves that the mesh misses, so their shares, and those of the lowest frequencies, depend on the mesh. The four-phonon rates are sampled at random, so the lifetime and share of a mode that is scattered mostly that way can be far off.", "Tunnelling between branches is in the conductivity, and is left out of the shares of the heat and of the medians.", "The grains' walls are taken to scatter every phonon. The values by axis within one grain have the bulk crystal's tunnelling.", "An element's sites are numbered in the order in which the structure lists them.", "Wavevectors q are in the reciprocal axes of the conventional cell.", "The remaining notes are on the crystal's structure and ground state.", "r²SCAN+rVV10 puts Cu's and Ag's filled d levels too high, so such a compound's gap is typically 0.6 to 1.1 eV too narrow, and can close."], "caution": "Some of these results are doubtful; see the notes after them.", "values": {"conductivity_W_per_m_K": 0.5, "conductivity_by_axis_W_per_m_K": {"a": 0.53, "b": 0.53, "c": 0.44}, "isotopically_pure_conductivity_W_per_m_K": 0.5, "conductivity_in_100_nm_grains_W_per_m_K": 0.46, "conductivity_by_axis_within_one_100_nm_grain_W_per_m_K": {"a": 0.48, "b": 0.48, "c": 0.41}, "frequency_below_which_heat_is_carried_in_100_nm_grains_cm-1": {"50%": 35, "90%": 92}, "percent_of_heat_by_the_lowest_three_branches_in_100_nm_grains": 41, "lattice_thermal_diffusivity_mm2_per_s": 0.33, "isochoric_heat_capacity_MJ_per_m3_K": 1.51, "heat_carriers": {"median_free_path_nm": 4.0, "median_speed_km_per_s": 1.2, "median_lifetime_ps": 3.6, "percent_of_heat_capacity_that_carries_half_the_heat": 1.8}, "frequency_below_which_heat_is_carried_cm-1": {"50%": 32, "90%": 89}, "percent_of_heat_by_frequency_cm-1": {"0 to 20": 26, "20 to 40": 38, "40 to 60": 14, "60 to 80": 8, "80 to 100": 7, "100 to 120": 0, "120 to 140": 2, "140 to 160": 1, "over 160": 5}, "percent_of_heat_by_branch": {"1": 20, "2": 12, "3": 11, "4": 8, "5": 20, "6": 5, "7 to 24": 23}, "modes_that_carry_the_most_heat": [{"branch": 5, "at": "q = (1/11, 0, 1/5)", "equivalent_wavevectors": 8, "frequency_cm-1": 30, "speed_km_per_s": 3.0, "lifetime_ps": 8.1, "percent_of_heat": 4.2}, {"branch": 1, "at": "q = (1/11, 0, 1/5)", "equivalent_wavevectors": 8, "frequency_cm-1": 9, "speed_km_per_s": 1.2, "lifetime_ps": 44, "percent_of_heat": 3.7}, {"branch": 5, "at": "q = (1/11, 1/11, 0)", "equivalent_wavevectors": 4, "frequency_cm-1": 27, "speed_km_per_s": 3.5, "lifetime_ps": 11, "percent_of_heat": 3.6}, {"branch": 1, "at": "q = (1/11, 0, 0)", "equivalent_wavevectors": 4, "frequency_cm-1": 8, "speed_km_per_s": 1.5, "lifetime_ps": 39, "percent_of_heat": 2.8}, {"branch": 1, "at": "q = (1/11, 1/11, 1/5)", "equivalent_wavevectors": 8, "frequency_cm-1": 12, "speed_km_per_s": 1.3, "lifetime_ps": 31, "percent_of_heat": 2.5}, {"branch": 3, "at": "q = (1/11, 0, 0)", "equivalent_wavevectors": 4, "frequency_cm-1": 18, "speed_km_per_s": 3.5, "lifetime_ps": 6.4, "percent_of_heat": 2.4}, {"branch": 5, "at": "q = (1/11, 1/11, 1/5)", "equivalent_wavevectors": 8, "frequency_cm-1": 36, "speed_km_per_s": 3.0, "lifetime_ps": 5.4, "percent_of_heat": 2.4}, {"branch": 1, "at": "q = (1/11, 1/11, 0)", "equivalent_wavevectors": 4, "frequency_cm-1": 9, "speed_km_per_s": 1.3, "lifetime_ps": 48, "percent_of_heat": 2.1}], "heat_capacity_weighted_anharmonic_linewidth_percent_of_frequency": 6.0, "cubic_forces_at_classical_thermal_displacements_percent_of_harmonic": 22, "four_phonon_percent_of_heat_carrying_phonons_scattering": 38, "tunnelling_percent_of_conductivity": 24}, "structure": {"cell": {"a": 6.051, "c": 11.316}, "sites": [["Ag", "2a", 0, 0, 0], ["Ag", "2c", 0, 0.5, 0.25], ["In", "2b", 0, 0, 0.5], ["Al", "2d", 0, 0.5, 0.75], ["Se", "8g", 0.2292, 0.2652, 0.632]], "relaxed_in": "r²SCAN+rVV10", "starting_structure": "a calculated one from the Materials Project"}, "ground_state": {"method": "r²SCAN+rVV10", "program": "dft", "energy_above_hull_meV_per_atom": 1, "magnetic_order": "none"}, "notes_on_the_results": {"notes": ["The conductivity would be 70% higher without four-phonon scattering, and 2% lower in the relaxation-time approximation.", "Our own correction for the longest sound waves, which phono3py's mesh samples poorly, gives 8% of the conductivity.", "Tunnelling isn't calculated again for the mean values without four-phonon scattering, with one isotope of each element and in grains, but is held at 0.12 W/(m K).", "By the fitted force constants, the lowest optical mode at Γ is 20 cm⁻¹, moving the atoms mostly perpendicular to c, with 64% of its kinetic energy on Ag (35% on Ag2 and 29% on Ag1) and 30% on Se; and the lowest mode of the waves that double the cell, at the zone-boundary point q = (0, 0, 1), is 21 cm⁻¹, moving the atoms mostly perpendicular to c, with 68% of its kinetic energy on Ag (37% on Ag2 and 31% on Ag1) and 32% on Se. Under 40 cm⁻¹ the fit can be off by tens of cm⁻¹, and can hide a weak instability.", "At 300 K its phonons are strongly damped. Heat then also shifts their frequencies, which is left out, and can change the value by a third or more.", "A separate calculation of its harmonic spectrum, by frozen waves, found no imaginary mode at its own wavevectors."]}, "run_times": {"this_property": ["Drawing of randomly displaced supercells: 1 s on 4 vCPUs (AMD EPYC).", "r²SCAN+rVV10 single point, 144 runs: from 8 s (32 atoms, 2×2×2 k-mesh) to 26 s (40 atoms, 9 k-points) on 16 vCPUs (AMD EPYC), summing to 35 min.", "r²SCAN+rVV10 single point, 38 runs (24 atoms): from 20 s (9 k-points) to 30 s (12 k-points) on 4 vCPUs (AMD EPYC), summing to 16 min.", "r²SCAN DFPT permittivity and Born charges with their ground state (8 atoms, 5×5×5 k-mesh, 8×8×8 k-mesh for the density and further k-points of its own for the field's response): 79 s on 16 vCPUs (AMD EPYC).", "phono3py and FourPhonon, phonon Boltzmann transport with three-phonon scattering and randomly sampled four-phonon processes, after a fit of force constants to given forces (8 atoms, 1,210 three-phonon q-points): 2.9 min on 16 vCPUs (AMD EPYC).", "Together these used 12 vCPU-hours."]}}